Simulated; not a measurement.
{"formula": "ZnS", "space_group": "P3m1", "property": "refractive index and optical absorption", "method": {"name": "r²SCAN by independent particles, moved to HSE06's gap, without excitons, local fields, phonons or spin–orbit coupling", "program": "dft", "known_error": "In our tests on 54 crystals with direct gaps over 1.2 eV, it missed the refractive index measured below the gap by 3% on average, while Abbe numbers were about a quarter too high, and absorption near the edge was often only half the measured."}, "notes": ["The onsets share the error of HSE06's gap. In our tests on 150 semiconductors to which it gave 1 to 4 eV, HSE06 missed the measured gap by 0.3 eV on average, and was up to about 1 eV too narrow in ionic ones.", "The remaining notes are on the crystal's structure and ground state.", "The gap in r²SCAN is typically 20 to 30% too narrow, by our tests."], "values": {"refractive_index_at_long_wavelengths": 2.28, "electronic_permittivity": 5.21, "refractive_index_at_589_nm": 2.37, "birefringence_at_long_wavelengths": 0.005, "birefringence_at_589_nm": 0.006, "abbe_number": 20, "onset_of_direct_absorption_at_1_per_μm_eV": 3.42, "onset_above_band_gap_eV": 0.03, "onset_of_direct_absorption_at_10_per_μm_eV": 4.62, "direct_absorption_at_589_nm_per_μm": 0, "efficiency_of_an_ideal_solar_cell_0.5_μm_thick_by_direct_absorption_percent": 1.6}, "measured": ["Measured on ZnS (F-43m): electronic permittivity 5.13.", "Measured on ZnS (zincblende, F-43m): electronic permittivity 5.14.", "Measured on ZnS (zincblende, F-43m): electronic permittivity 5.35.", "Measured on ZnS (phase not stated): refractive index 2.37 (mean index).", "Measured on ZnS (phase not stated): refractive index 2.26 (below the gap).", "Measured on ZnS (phase not stated): refractive index 2.4 (at 532 nm).", "Measured on ZnS (wurtzite, P63mc): size of the birefringence 0.004 (single crystal, at 1400 nm).", "Measured on ZnS (wurtzite, P63mc): size of the birefringence 0.02."], "structure": {"cell": {"a": 3.81, "c": 43.598}, "sites": [["Zn", "1a", 0, 0, 0], ["Zn", "1a", 0, 0, 0.143], ["Zn", "1a", 0, 0, 0.3572], ["Zn", "1a", 0, 0, 0.5714], ["Zn", "1a", 0, 0, 0.7143], ["Zn", "1b", "1/3", "2/3", 0.0715], ["Zn", "1b", "1/3", "2/3", 0.2857], ["Zn", "1b", "1/3", "2/3", 0.4287], ["Zn", "1b", "1/3", "2/3", 0.6428], ["Zn", "1b", "1/3", "2/3", 0.8572], ["Zn", "1c", "2/3", "1/3", 0.2143], ["Zn", "1c", "2/3", "1/3", 0.5], ["Zn", "1c", "2/3", "1/3", 0.7857], ["Zn", "1c", "2/3", "1/3", 0.9286], ["S", "1a", 0, 0, 0.0535], ["S", "1a", 0, 0, 0.1965], ["S", "1a", 0, 0, 0.4108], ["S", "1a", 0, 0, 0.6249], ["S", "1a", 0, 0, 0.7678], ["S", "1b", "1/3", "2/3", 0.1251], ["S", "1b", "1/3", "2/3", 0.3392], ["S", "1b", "1/3", "2/3", 0.4822], ["S", "1b", "1/3", "2/3", 0.6965], ["S", "1b", "1/3", "2/3", 0.9108], ["S", "1c", "2/3", "1/3", 0.2679], ["S", "1c", "2/3", "1/3", 0.5535], ["S", "1c", "2/3", "1/3", 0.8392], ["S", "1c", "2/3", "1/3", 0.9822]], "relaxed_in": "r²SCAN", "starting_structure": "a calculated one from the Materials Project"}, "ground_state": {"method": "r²SCAN", "program": "dft", "energy_above_hull_meV_per_atom": 0, "magnetic_order": "none"}, "notes_on_the_results": {"notes": ["Every transition is moved up by 0.67 eV, which makes the least direct gap 3.39 eV, as in HSE06. That is also its band gap.", "The transition across r²SCAN's least direct gap, at Γ, is allowed: its Kane energy 2|p|²/m is 11.12 eV, as a mean over polarisations (11 across c and 12 along c). That is summed over the 3 transitions within about 0.03 eV of the lowest.", "The polarisations' onsets lie close together: their spread, from where one reaches 1 per μm to where all do, is 0.02 eV.", "Up to 10 eV, the mean ε₂, smoothed, has peaks of 14 at 7.1 eV and 8.8 at 8.7 eV."]}, "run_times": {"this_property": ["HSE06 single point with band energies (28 atoms, 36 k-points, bands at 1 k-point): 98 s on 16 vCPUs (AMD EPYC).", "r²SCAN single point with independent-particle optics, 2 runs (28 atoms, 64 k-points): 52 s (1 k-point for the optics, 50 empty bands) and 33 min (106 empty bands) on 4 vCPUs (AMD EPYC).", "Together these used 2.7 vCPU-hours."]}}